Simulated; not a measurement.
{"formula": "Pd3Ag2Au", "space_group": "P2_1/m", "property": "Mössbauer parameters", "of": {"nucleus": "197Au"}, "method": {"name": "r²SCAN", "program": "dft", "known_error": "Those of linear gold(I) were 11 to 38% too small, and those of square-planar gold(III) up to 1.9 mm/s off, most of all where the measured one is near zero."}, "notes": ["Spin–orbit coupling is left out, which can move the gradients at and beside Au. In our tests it moved some heavy elements' by next to nothing, and Bi's in Bi₂Se₃ by over half."], "values": {"sites": {"Au": {"isomer_shift_mm_per_s": null, "quadrupole_splitting_mm_per_s": -0.43, "Vzz_1e21_V_per_m2": -3.95, "asymmetry": 0.41, "Vzz_axis": "at 32° to its shortest bond (to Pd)"}}}, "structure": {"cell": {"a": 5.647, "b": 4.015, "c": 8.498, "beta": 90.5}, "sites": [["Pd", "2e", 0.1214, 0.25, 0.0825], ["Pd", "2e", 0.1253, 0.25, 0.7519], ["Pd", "2e", 0.6242, 0.25, 0.4165], ["Ag", "2e", 0.1231, 0.25, 0.4168], ["Ag", "2e", 0.6279, 0.25, 0.0846], ["Au", "2e", 0.6261, 0.25, 0.7485]], "relaxed_in": "r²SCAN", "starting_structure": "a calculated one from the Alexandria database"}, "ground_state": {"method": "r²SCAN", "program": "dft", "energy_above_hull_meV_per_atom": 8, "magnetic_order": "none"}, "notes_on_the_results": {"notes": ["The parameters are for atoms at rest. Velocities are for the γ ray of 77.3 keV. The splitting has the sign of eQVzz, for the ground level's tabulated quadrupole moment Q of +547 mb (Stone, IAEA, INDC(NDS)-0833, 2021).", "At Au the isomer shift comes out as +1.07 mm/s.", "At Au, a coarser mesh of k-points changes the quadrupole splitting by 0.05 mm/s.", "By Löwdin's projections in the DFT code, Au's d orbitals hold 9.76 electrons, and dxy + dx²−y² − (dxz + dyz)/2 − dz² is +0.01, with z along the axis of Vzz. These counts move charge from anions to cations, so they compare only between sites with like neighbours, and to about 0.03 electron. A positive imbalance makes Vzz more positive, but uneven p orbitals, which aren't counted, often outweigh it.", "The isomer shift is against a source in Pt, from the density at the nucleus by a straight line that is fitted to the measured shifts of 12 sites. It misses those by nearly a fifth of their range, so the shift isn't given as a value."]}, "run_times": {"this_property": ["r²SCAN single point with electric field gradients (12 atoms, 972 k-points): 91 s on 16 vCPUs (Intel Xeon).", "r²SCAN single point with electric field gradients on a coarser k-mesh as a check (12 atoms, 432 k-points): 3.1 min on 4 vCPUs (Intel Xeon).", "r²SCAN single point (12 atoms, 432 k-points): 39 s on 16 vCPUs (Intel Xeon).", "Together these used 47 vCPU-minutes."]}}